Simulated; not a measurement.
{"formula": "WMoS4", "space_group": "Amm2", "property": "point defect", "of": {"defect": "W on Mo's site"}, "method": {"name": "HSE06 supercell at one k-point, with the atoms held where r²SCAN+rVV10 left them after a search in PBEsol, and corrected for its size", "program": "VASP 6.6.1, with our DFT code for the band gap and the permittivities, and pydefect 0.10.1 for the correction", "known_error": "This sort of defect wasn't checked systematically, but donors' levels deeper than 0.1 eV were 0.3 eV from measured ones on average, and anion vacancies' 0.5 eV."}, "notes": ["Charges from +2 to −2 were calculated, in a supercell of 54 atoms whose images lie 9.5 Å apart. There, at one mean-value k-point, away from Γ, VASP relaxed twelve defect structures with PBEsol, and then, with r²SCAN+rVV10, the best at each charge that the defect held. A relaxation stops, often at its first step in the second functional, once it is predicted to gain under 4 meV more in the first or 8 meV in the second, and that gain is counted. One that runs out of steps may have up to 50 meV left. The size correction (after Kumagai and Oba) uses a static permittivity of 5.3 to 14.0 by axis.", "Where W has a partly filled d or f shell, its levels are less sure, since its structures and spins are r²SCAN's, and a hybrid too can misplace such a shell.", "An electron that might trap itself beside it wasn't sought. Only the nearest neighbours are listed, so longer bonds may be left out.", "The remaining notes are on the crystal's structure and ground state.", "The gap in r²SCAN+rVV10 is typically 20 to 30% too narrow, by our tests."], "caution": "The crystal's structure or ground state is in some doubt; see the notes after the results.", "structure": {"cell": {"a": 3.179, "b": 12.642, "c": 5.488}, "sites": [["W", "2a", 0, 0, 0], ["Mo", "2b", 0.5, 0, 0.4978], ["S", "4d", 0, 0.1233, 0.3319], ["S", "4e", 0.5, 0.1231, 0.8329]], "relaxed_in": "r²SCAN+rVV10", "starting_structure": "a calculated one from the Open Quantum Materials Database"}, "values": {"host_band_gap_eV": 1.53, "stable_charges": [0], "transition_levels": []}, "ground_state": {"method": "r²SCAN+rVV10", "program": "our DFT code", "energy_above_hull_meV_per_atom": 3, "magnetic_order": "none"}, "notes_on_the_results": {"notes": ["VASP then ran HSE06 on one of the defect's structures and on the perfect cell, with the atoms held. Those are the states that were stable in r²SCAN or might become so, and the hybrid hasn't tested any other charge. The valence-band top is the perfect cell's highest level, moved by r²SCAN's step from its k-point to the true top, and the gap of 1.5 eV is HSE06's by our DFT code. These values leave out spin–orbit coupling, which narrows the ground state's gap by 0.04 eV.", "The defect is neutral at every Fermi level, with no level found in the gap. No positive state was found to be stable in the gap. No negative state was found to be stable in the gap.", "Counting from the valence-band top, the study from r²SCAN+rVV10's energies, in the same gap, has no level in the gap.", "At a charge of 0, it has 6 S at 2.41 Å, where Mo had 6 S at 2.41 Å.", "The remaining notes are on the crystal's structure and ground state.", "The crystal's relaxation moved far from the starting structure."]}, "run_times": {"this_property": ["Our DFT code, r²SCAN single point, 2 runs (6 atoms): 4 s (105 k-points) and 7 s (324 k-points) on 4 vCPUs (AMD EPYC).", "Our DFT code, r²SCAN single point with band energies, 4 runs (6 atoms): from 5 s (105 k-points, bands at 39 k-points) to 9 s (243 k-points, bands at 4 k-points) on 4 vCPUs (AMD EPYC), summing to 31 s.", "Our DFT code, HSE06 single point with band energies (6 atoms, 150 k-points, bands at 4 k-points): 50 s on 16 vCPUs (AMD EPYC).", "Our DFT code, r²SCAN DFPT Γ-point phonons, permittivity and Born charges with their ground state (6 atoms, 168 k-points, further k-points of its own for the field's response): 18 s on 16 vCPUs (AMD EPYC).", "pydefect, finite-size charge corrections, 11 runs: 2 to 4 s each on 4 vCPUs (AMD EPYC), summing to 30 s.", "Its runs, timed or not, include those on the perfect crystal, and the semilocal search for the defect's structures."]}}